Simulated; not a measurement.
{"formula": "Sc6GeTe3Se2", "space_group": "C2/m", "property": "orbital make-up of the electronic states", "method": {"name": "r²SCAN, with Löwdin's projections of the states", "program": "our DFT code", "known_error": "In our tests on 61 crystals, our DFT code and VASP agreed within 0.05 eV on a centre and 1 point on a share nine times in ten, but another choice of orbitals often changes a share by 10 to 60% of itself, and typically moves a centre by 0.1 eV, or by 0.3 for an early metal's d and 0.7 for a metal's p."}, "notes": ["Our DFT code projects the states on free atoms' orbitals, made orthogonal by Löwdin's method, and our own script averages over energy, so counts and shares are approximate.", "A shell's centre is the mean energy of the middle 80% of its filled states, over all its element's atoms, and its marks are the means around their 10% and 90% points. Its count includes its share of the bonds, so a formally empty shell has one too.", "Energies are from the Fermi level, and states are counted down to −17 eV. A shell may have gaps between its marks, so its centre is a mean and needn't be a level. Weight in a distant band can pull a mark far out, and the centre too.", "Densities of states are of both spins, and are converged to about 5%, except beside narrow peaks and in dips. Those at the Fermi level are averaged over about 0.1 eV, so beside a steep edge they take in its tail.", "The rest of the states lies in shells that aren't named, such as most elements' outer s, or in no orbital, as between the atoms. Most metals' empty p shells aren't projected on, so their neighbours' counts and shares take in part of that weight.", "The d shell of Sc is wide enough to take in part of the neighbours' states, so its weight in the filled states and at the Fermi level can be too high.", "These states are calculated without spin–orbit coupling, which would split Se 4p and Te 5p."], "values": {"filled_shells": {"Sc 3d": {"electrons_per_atom": 1.9, "centre_eV": -2.83, "lower_mark_eV": -7.5, "upper_mark_eV": -0.2}, "Ge 4s": {"electrons_per_atom": 1.4, "centre_eV": -9.08, "lower_mark_eV": -9.2, "upper_mark_eV": -7.6}, "Ge 4p": {"electrons_per_atom": 3.4, "centre_eV": -2.5, "lower_mark_eV": -4.7, "upper_mark_eV": -1.9}, "Te 5s": {"electrons_per_atom": 1.7, "centre_eV": -12.53, "lower_mark_eV": -13.0, "upper_mark_eV": -11.6}, "Te 5p": {"electrons_per_atom": 4.7, "centre_eV": -4.14, "lower_mark_eV": -5.8, "upper_mark_eV": -2.6}, "Se 4p": {"electrons_per_atom": 4.7, "centre_eV": -5.17, "lower_mark_eV": -6.1, "upper_mark_eV": -3.8}}, "states_at_the_fermi_level_per_eV_per_atom": 0.5, "mean_states_per_eV_per_atom_in_ranges_from_the_fermi_level": {"−1.5 to 0 eV": 0.23, "−0.3 to 0 eV": 0.49, "0 to 0.3 eV": 0.52, "0 to 1.5 eV": 1.17}, "shares_at_the_fermi_level_percent": {"Sc 3d": 88, "Te 5p": 4, "Se 4p": 1, "Ge 4p": 1, "the rest": 6}, "states_at_the_fermi_level_per_eV_per_atom_of_its_element": {"Sc 3d": 0.88, "Ge 4s": 0.005, "Ge 4p": 0.06, "Te 5s": 0.004, "Te 5p": 0.071, "Se 4p": 0.038}}, "structure": {"cell": {"a": 6.925, "b": 11.98, "c": 7.049, "beta": 109.08}, "sites": [["Sc", "4i", 0.2498, 0, 0.7835], ["Sc", "8j", 0.2326, 0.1615, 0.2151], ["Ge", "2a", 0, 0, 0], ["Te", "2d", 0, 0.5, 0.5], ["Te", "4h", 0, 0.1693, 0.5], ["Se", "4g", 0, 0.3339, 0]], "relaxed_in": "r²SCAN", "starting_structure": "a calculated one from the Alexandria database"}, "ground_state": {"method": "r²SCAN", "program": "our DFT code", "energy_above_hull_meV_per_atom": 14, "magnetic_order": "none"}, "notes_on_the_results": {"notes": ["Within 1.5 eV of the Fermi level the density of states, per eV and atom and averaged over about 0.1 eV, is highest (2.69) at the upper end of that range. Within 1.5 eV of the Fermi level it is lowest (0.026) at −1.35 eV."]}, "run_times": {"this_property": ["Our DFT code, r²SCAN single point with density of states (12 atoms, 6×6×6 k-mesh, 1,440-point k-mesh for the density of states): 68 s on 16 vCPUs (AMD EPYC)."]}}